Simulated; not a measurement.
{"formula": "CdC2O4·3H2O", "space_group": "P-1", "property": "spontaneous polarisation and its reversal", "method": {"name": "the symmetry of the structure as r²SCAN+rVV10 relaxed it, within 0.03 Å", "program": "dft", "known_error": "A shallow polar well can be lost in this method, as that of SbSI, a real ferroelectric, was in our tests."}, "notes": ["The remaining notes are on the crystal's structure and ground state.", "The gap in r²SCAN+rVV10 is typically 20 to 30% too narrow, by our tests."], "values": {"spontaneous_polarisation_μC_per_cm2": 0}, "structure": {"cell": {"a": 5.98, "b": 6.501, "c": 8.352, "alpha": 74.54, "beta": 73.57, "gamma": 80.73}, "sites": [["Cd", "2i", 0.0497, 0.2978, 0.2049], ["H", "2i", 0.0379, 0.8887, 0.1444], ["H", "2i", 0.2404, 0.0094, 0.5678], ["H", "2i", 0.2815, 0.9023, 0.1683], ["H", "2i", 0.388, 0.7619, 0.4148], ["H", "2i", 0.3968, 0.8386, 0.6808], ["H", "2i", 0.3986, 0.3041, 0.7219], ["C", "2i", 0.0593, 0.3961, 0.5486], ["C", "2i", 0.4325, 0.584, 0.9414], ["O", "2i", 0.0875, 0.3937, 0.6928], ["O", "2i", 0.1183, 0.2424, 0.4771], ["O", "2i", 0.1581, 0.9867, 0.1135], ["O", "2i", 0.2214, 0.5566, 0.9622], ["O", "2i", 0.2867, 0.8552, 0.6087], ["O", "2i", 0.4318, 0.7231, 0.3035], ["O", "2i", 0.459, 0.2673, 0.164]], "relaxed_in": "r²SCAN+rVV10", "starting_structure": "a measured one from the Crystallography Open Database"}, "ground_state": {"method": "r²SCAN+rVV10", "program": "dft", "energy_above_hull_meV_per_atom": 37, "magnetic_order": "none"}, "notes_on_the_results": {"notes": ["The polar starting structure relaxes into one that isn't polar, and so has nothing to reverse.", "The remaining notes are on the crystal's structure and ground state.", "Its volume ends 5% smaller than in the measured structure from which it began. The calculation leaves out thermal and zero-point expansion.", "The crystal's relaxation began in space group P1 with 32 atoms in the primitive cell, and ended within 0.03 Å of the higher symmetry of space group P-1."]}}